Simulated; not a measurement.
{"formula": "Ca3SiO5", "space_group": "R3m", "property": "piezoelectric response", "method": {"name": "r²SCAN, from the Berry phases and stresses of strained cells, the Born charges and the vibrations at Γ, at 0 K", "program": "dft", "known_error": "In our tests of r²SCAN on three crystals like wurtzite, d₃₃ was 2 to 20% from the measured one, and a soft crystal's coefficients, or those whose electrons' and atoms' parts largely cancel, can be much further off."}, "notes": ["The remaining notes are on the crystal's structure and ground state.", "A crystal with this formula and space group has been made, but this one began from another, predicted structure, and needn't have the same arrangement of atoms.", "The gap in r²SCAN is typically 20 to 30% too narrow, by our tests."], "structure": {"cell": {"a": 7.098, "c": 25.669}, "sites": [["Ca", "9b", 0.1509, 0.8491, 0], ["Ca", "9b", 0.1728, 0.8272, 0.7697], ["Ca", "9b", 0.1739, 0.8261, 0.5475], ["Si", "3a", 0, 0, 0.2243], ["Si", "3a", 0, 0, 0.44], ["Si", "3a", 0, 0, 0.6598], ["O", "3a", 0, 0, 0.0568], ["O", "3a", 0, 0, 0.2891], ["O", "3a", 0, 0, 0.5028], ["O", "3a", 0, 0, 0.5968], ["O", "3a", 0, 0, 0.8099], ["O", "3a", 0, 0, 0.938], ["O", "9b", 0.1249, 0.8751, 0.6805], ["O", "9b", 0.2081, 0.7919, 0.0865], ["O", "9b", 0.2084, 0.7916, 0.8685]], "relaxed_in": "r²SCAN", "starting_structure": "a calculated one from the Materials Project"}, "values": {"largest_longitudinal_e_C_per_m2": null, "largest_longitudinal_d_pC_per_N": null, "largest_shear_d_pC_per_N": null, "size_of_hydrostatic_d_pC_per_N": null, "largest_longitudinal_g_mV_m_per_N": null, "largest_thickness_coupling_k2_percent": null, "largest_shear_thickness_coupling_k2_percent": null, "largest_clamped_film_e31f_C_per_m2": null, "largest_harvesting_figure_GPa": null, "e_C_per_m2": null, "d_pC_per_N": null}, "ground_state": {"method": "r²SCAN", "program": "dft", "energy_above_hull_meV_per_atom": 64, "magnetic_order": "none"}, "notes_on_the_results": {"notes": ["No reliable coefficients were found. A vibration at Γ is imaginary, at 58i cm⁻¹, so in r²SCAN the crystal would distort, unless zero-point motion or heat holds it. The response to a strain is given only at a minimum. That vibration's kinetic energy is 62% O and 37% Ca. Moving the atoms along the vibration at 58i cm⁻¹ would lower the space group to Cm, or further, depending on how its components are combined.", "The remaining notes are on the crystal's structure and ground state.", "Another structure of this formula, one from the Materials Project in space group P-1, lies 49 meV per atom below the crystal."]}, "run_times": {"this_property": ["r²SCAN DFPT Γ-point phonons, permittivity and Born charges with their ground state (27 atoms, 25 k-points, further k-points of its own for the field's response): 39 s on 16 vCPUs (AMD EPYC)."]}}